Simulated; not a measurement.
{"formula": "Cs2RbK3H6", "space_group": "C2/m", "property": "Bader charges", "method": {"name": "r²SCAN+rVV10, with Bader's analysis of the density", "program": "our DFT code", "known_error": "In our tests on over 100 crystals, our DFT code's and VASP's mean charges of an element differed by 0.01 e in the median, and by about 0.3 e at most, in perchlorates, where our DFT code's match a calculation with all the electrons."}, "notes": ["A Bader charge is not an oxidation state: in a salt it's usually smaller, and in an alloy it also counts how the atoms share the space.", "Our own script averages the atoms' charges, and gives any maximum of the density on a bond between two like atoms of a non-metal or metalloid to those atoms.", "The remaining notes are on the crystal's structure and ground state.", "The gap in r²SCAN+rVV10 is typically 20 to 30% too narrow, by our tests."], "values": {"mean_charges_e": {"Cs": 0.74, "Rb": 0.77, "K": 0.79, "H": -0.77}, "mean_basin_volumes_Å3": {"Cs": 40.1, "Rb": 31.4, "K": 24.5, "H": 20.5}}, "structure": {"cell": {"a": 18.277, "b": 4.14, "c": 8.404, "beta": 104.25}, "sites": [["Cs", "4i", 0.332, 0, 0.6661], ["Rb", "2a", 0, 0, 0], ["K", "2c", 0, 0, 0.5], ["K", "4i", 0.3351, 0, 0.164], ["H", "4i", 0.1583, 0, 0.6013], ["H", "4i", 0.1688, 0, 0.0656], ["H", "4i", 0.4951, 0, 0.2529]], "relaxed_in": "r²SCAN+rVV10", "starting_structure": "a calculated one from the Alexandria database"}, "ground_state": {"method": "r²SCAN+rVV10", "program": "our DFT code", "energy_above_hull_meV_per_atom": 17, "magnetic_order": "none"}, "run_times": {"this_property": ["Our DFT code, r²SCAN+rVV10 single point with Bader charges (12 atoms, 135 k-points): 7 s on 16 vCPUs (AMD EPYC)."]}}